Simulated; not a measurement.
{"material": "A free film of tetragonal (P4₂/nmc) HfO2 with (001) faces, 7 layers of cations thick, at its crystal's own lattice, bare", "series": ["A free film of tetragonal (P4₂/nmc) HfO2 with (001) faces, at its crystal's own lattice, bare. What changes is the thickness.", "A free film of HfO2 with faces that come from the fluorite cube's {100}, 7 layers of cations thick, at its crystal's own lattice, bare. What changes is the phase and its face.", "A free film of a compound in the phase tetragonal (P4₂/nmc) with (001) faces, 7 layers of cations thick, at its crystal's own lattice, bare. What changes is the compound."], "method": "Plane-wave PAW DFT in VASP 6.6.1, with static nuclei and a 600 eV cutoff, on a neutral periodic film of Hf14O28 with 14 Å of vacuum and a dipole correction. It was cut from the crystal's r²SCAN+rVV10 structure (indexed on a cell of 3.565, 3.565 and 5.157 Å at 90.0°, 90.0° and 90.0°), with a face of 5.042 × 5.042 Å at 90.0°. Energies are on a 2×2 k-mesh that is shifted off Γ. Levels are on a 2×2 one with Γ, which can miss a band's edge, and so are HSE06's energies, as differences from r²SCAN+rVV10's. One-shot HSE06 is HSE06's energy and levels on r²SCAN+rVV10's orbitals, without self-consistency. There is no vibrational energy, substrate or electrode. The learned potential PET-MAD, with an electrostatic term of ours, relaxed 153 arrangements of a face on 1 cut between the layers of cations, with the inside held, and then 14 whole films. It also relaxed 3 starts made from the forms that like films take at another thickness or strain, in a smaller cell or in a like compound. With steps from PET-MAD, r²SCAN+rVV10 relaxed 2 structures, and this is the lowest that keeps the phase. The others ended +0.00 eV from it. No larger cell was searched, and no other phase unless this film or a like one fell into it. Every atom was free, with no symmetry. The other functionals' values are single points on that structure and on its crystal's. By our own marks, a film keeps its phase if at most a twentieth of its middle layers' bonds break, as few are new, and as vectors they lie within 0.3 Å of the crystal's on average, and keep 40% of the differences between their lengths. A bond that moves by over 1.2 Å counts as broken.", "known_errors": ["r²SCAN+rVV10's bare surface energies, as means over Wulff shapes, against 17 measured on oxides, nearly all by calorimetry on powders: 28% off on average (our mark is 25%), and 7 are too large in size; the changes between them are 79% off (mark 50%), and 37 of 49 go the right way. This missed our marks. The measurements disagree too: monoclinic ZrO2 has 3.45 J/m² by its heat of solution (Radha et al., 2009), and 1.93 by that of adsorbing water (Drazin and Castro, 2015).", "r²SCAN+rVV10's shifts of the outer atoms, against 18 from diffraction on TiO2, Al2O3, MgO and ZnO: 64% off on average (our mark is 40%), and 12 are too large in size; 16 of 18 have the right sign. This missed our marks.", "The crystals' ionisation energies in HSE06, one-shot or self-consistent, against 9 from photoemission on oxides and GaN: 7% off on average (our mark is 10%), and 3 are too large in size; the changes between them are 71% off (mark 50%), and 24 of 27 go the right way. This missed our marks.", "A search with twice the effort, from another seed, found a lower form, by over 0.02 J/m², in 0 of 40 bare films that keep their phase. The largest gain was 0.00 J/m², or 0% of their mean surface energy.", "The records give the forms so found, but a film with no such start may have missed as much.", "In PBEsol, Quantum ESPRESSO's energies for each area differ from VASP's by 1.1% on average, in 82 of our bare films.", "On average over the 348 of our bare HfO2 films that had both, one-shot HSE06 differs from self-consistent HSE06 by 0.3% in the energy for each area, +0.05 eV (+0.6%) in the ionisation energy and +0.13 eV (+2.5%) in the gap.", "Another code, our DFT code, with its own PAW files, puts the polar, antipolar and tetragonal crystals' r²SCAN+rVV10 energies over the monoclinic's within 2.1 meV per cation of VASP's, and within 3.5%."], "thickness_at_the_crystal's_density_nm": 1.8, "r²SCAN+rVV10_phase": "Of the 64 bonds that its middle has as cut, it has broken 0, and it has made 0 new. As vectors they lie 0.04 Å from the crystal's, and have 115% of the differences between their lengths. The coordination there is 6.4. So it keeps its phase.", "energies": {"about": "The film's energy over that of its crystal, for the area of its two faces, so it's their mean.", "surface_energy_J_per_m2": {"r²SCAN+rVV10": 1.775, "r²SCAN": 1.486, "PBEsol": 1.443, "LDA": 1.748, "one-shot HSE06": 1.335, "HSE06": 1.332, "spread_as_percent_of_the_main_value": 25}, "the_compound's_usual_phase": "monoclinic (P2₁/c)", "the_film's_energy_over_that_phase's_crystal_meV_per_cation": {"r²SCAN+rVV10": 530.1, "r²SCAN": 484.3, "PBEsol": 462.0, "LDA": 510.8, "one-shot HSE06": 458.2, "HSE06": 456.6}, "its_own_crystal's_part_of_that_meV_per_cation": {"r²SCAN+rVV10": 127.8, "r²SCAN": 147.5, "PBEsol": 134.8, "LDA": 114.6, "one-shot HSE06": 155.5, "HSE06": 154.7}}, "r²SCAN+rVV10_stress": {"about": "The film's stress beyond its crystal's, as the mean of its two faces. It's positive where a face would shrink, and x is along the cell's first axis.", "surface_stress_N_per_m": {"xx": 2.14, "yy": 2.14, "xy": 0.03}}, "levels_eV": {"the_top's_vacuum_over_the_bottom's": {"r²SCAN+rVV10": 0.01, "r²SCAN": 0.01, "PBEsol": 0.01, "LDA": 0.01, "HSE06": 0.01}, "about_the_edges": "Against the vacuum beside each face. The film's own edges are its last filled and first empty levels, wherever in the film they lie. The crystal's edges are those of the bulk, placed by the mean potential at the middle layers' cations, so they leave out surface states and confinement.", "the_film's_own_edges": {"r²SCAN+rVV10": {"top": {"ionisation_energy": 7.68, "electron_affinity": 3.47}, "bottom": {"ionisation_energy": 7.68, "electron_affinity": 3.47}, "gap": 4.21}, "one-shot HSE06": {"top": {"ionisation_energy": 8.46, "electron_affinity": 2.98}, "bottom": {"ionisation_energy": 8.46, "electron_affinity": 2.98}, "gap": 5.48}, "HSE06": {"top": {"ionisation_energy": 8.41, "electron_affinity": 3.06}, "bottom": {"ionisation_energy": 8.41, "electron_affinity": 3.05}, "gap": 5.36}}, "the_crystal's_edges": {"r²SCAN+rVV10": {"top": {"ionisation_energy": 8.34, "electron_affinity": 3.17}, "bottom": {"ionisation_energy": 8.33, "electron_affinity": 3.16}, "gap": 5.17}, "one-shot HSE06": {"top": {"ionisation_energy": 9.05, "electron_affinity": 2.7}, "bottom": {"ionisation_energy": 9.05, "electron_affinity": 2.7}, "gap": 6.35}, "HSE06": {"top": {"ionisation_energy": 9.07, "electron_affinity": 2.82}, "bottom": {"ionisation_energy": 9.07, "electron_affinity": 2.82}, "gap": 6.25}}}, "r²SCAN+rVV10_structure": {"about": "Coordinations are Hoppe's effective ones, with their weighted bond lengths. An anion's charge is Bader's, with its hydrogens'. A face's anions are those down to 1.2 Å under its outer layer of cations.", "space_group_within_0.05_A": "C2", "its_cut_leaves_two_like_faces": true, "the_crystal": {"coordination": 6.8, "bond_A": 2.143, "bader_charge_e": 2.67, "anions": ["8 O on 4 cations at 2.21 Å, -1.33 e"]}, "layers_of_cations_from_the_top": {"coordination": [4.6, 5.9, 6.4, 6.5, 6.4, 5.9, 4.6], "bond_A": [2.041, 2.104, 2.127, 2.132, 2.127, 2.104, 2.041], "bader_charge_e": [2.58, 2.65, 2.66, 2.66, 2.66, 2.65, 2.59]}, "spacings_between_them_A": [2.627, 2.599, 2.59, 2.59, 2.599, 2.629], "their_changes_from_the_crystal's_percent": [1.9, 0.8, 0.4, 0.5, 0.8, 2.0], "each_face's_anions_and_any_foreign_ones_inside": {"top": ["2 O on 2 cations at 2.02 Å, -1.26 e", "2 O on 4 cations at 2.24 Å, -1.33 e"], "bottom": ["2 O on 2 cations at 2.02 Å, -1.26 e", "2 O on 3 cations at 2.13 Å, -1.33 e"]}, "cell_A": [[5.042, 0.0, 0.0], [0.0, 5.042, 0.0], [0.0, 0.0, 31.5]], "fractional_positions": {"O": "0.7382 0.2326 0.7780; 0.2382 0.7326 0.7780; 0.7399 0.7345 0.7186; 0.2399 0.2345 0.7186; 0.7453 0.2399 0.6955; 0.2453 0.7399 0.6955; 0.2575 0.2524 0.6332; 0.7575 0.7524 0.6332; 0.2580 0.7538 0.6141; 0.7581 0.2538 0.6141; 0.2578 0.2568 0.5500; 0.7578 0.7568 0.5500; 0.7580 0.2573 0.5323; 0.2580 0.7573 0.5323; 0.7584 0.7577 0.4677; 0.2584 0.2577 0.4677; 0.7582 0.2581 0.4500; 0.2582 0.7581 0.4500; 0.7570 0.7599 0.3859; 0.2570 0.2600 0.3859; 0.7562 0.2613 0.3669; 0.2562 0.7613 0.3669; 0.7438 0.7750 0.3045; 0.2438 0.2750 0.3045; 0.7376 0.2813 0.2814; 0.2376 0.7814 0.2814; 0.2348 0.2840 0.2220; 0.7348 0.7840 0.2220", "Hf": "0.9874 0.4819 0.7481; 0.4874 0.9819 0.7481; 0.0089 0.0034 0.6647; 0.5089 0.5034 0.6647; 0.5062 0.0054 0.5822; 0.0062 0.5054 0.5822; 0.0085 0.0078 0.5000; 0.5085 0.5078 0.5000; 0.0065 0.5097 0.4178; 0.5065 0.0097 0.4178; 0.5082 0.5107 0.3353; 0.0082 0.0107 0.3353; 0.9838 0.5351 0.2518; 0.4838 0.0351 0.2518"}}, "run_times": ["a crystal's r²SCAN+rVV10 relaxation in VASP, with steps from PET-MAD (12 atoms): 264 s on 8 vCPUs (AMD EPYC).", "a search of the faces with the learned potential PET-MAD, 2 runs (42 atoms): 195 to 314 s each on 16 vCPUs (AMD EPYC, Intel Xeon).", "a film's r²SCAN+rVV10 relaxation in VASP, with steps from PET-MAD, 2 runs (42 atoms): 811 to 1,240 s each on 16 vCPUs (AMD EPYC).", "relaxations with the learned potential PET-MAD (42 atoms): 33 s on 8 vCPUs (AMD EPYC).", "a film's single points in VASP, in r²SCAN+rVV10, r²SCAN, PBEsol and the LDA, with Bader's charges by critic2 (42 atoms): 725 s on 16 vCPUs (AMD EPYC).", "a film's one-shot HSE06 single point in VASP, after one in r²SCAN+rVV10 (42 atoms): 386 s on 16 vCPUs (AMD EPYC).", "a film's HSE06 single point in VASP, after one in r²SCAN+rVV10 (42 atoms): 2,697 s on 32 vCPUs (AMD EPYC).", "a crystal's single points in VASP, in r²SCAN+rVV10, r²SCAN, PBEsol and the LDA, with Bader's charges by critic2, 2 runs (12 atoms): 239 to 288 s each on 8 vCPUs (AMD EPYC).", "a crystal's one-shot HSE06 single point in VASP, after one in r²SCAN+rVV10, 3 runs (12 atoms): 135 to 173 s each on 8 vCPUs (AMD EPYC).", "a crystal's HSE06 single point in VASP, after one in r²SCAN+rVV10 (12 atoms): 555 s on 16 vCPUs (AMD EPYC).", "a crystal's HSE06 single point in VASP, after one in r²SCAN+rVV10, 2 runs (12 atoms): 583 to 947 s each on 32 vCPUs (AMD EPYC).", "a crystal's r²SCAN+rVV10 relaxation in VASP, with steps from PET-MAD (12 atoms): 473 s on 16 vCPUs (AMD EPYC).", "a crystal's single points in VASP, in r²SCAN+rVV10, r²SCAN, PBEsol and the LDA, with Bader's charges by critic2 (12 atoms): 176 s on 16 vCPUs (AMD EPYC)."]}